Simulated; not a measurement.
{"formula": "LiCdInF6", "space_group": "P4_2nm", "property": "relaxed structure and formation energy", "method": {"name": "r²SCAN", "program": "dft", "known_error": "On oxides and halides in our tests, it missed measured formation enthalpies by 0.07 eV per atom and volumes by 1% on average. Its competing phases and elements may have used any of our builds. Put on one zero, their energies agreed within 0.13 meV per atom in nine of ten, but about one magnetic run in fifty ended in another state."}, "notes": ["A learned potential took the relaxation's first steps, and DFT finished it. No distortion of lower symmetry was looked for, except any that an order of spins or orbitals brings, so the crystal may be unstable against one.", "The hull is built from a list of measured and predicted phases of these elements, in the same method. Most of those were relaxed by a learned potential and then loosely by DFT, which in a few left the potential's cell as it was.", "A label such as F1 counts that element's sites, in the structure's order.", "The formation energy is relative to bcc Li, hcp Cd, tetragonal In and F₂ molecules.", "Our list of phases has no other structure of this formula, so none was compared.", "The gap of a halide in r²SCAN is typically 25 to 35% too narrow, by our tests."], "structure": {"cell": {"a": 4.917, "c": 9.862}, "sites": [["Li", "2a", 0, 0, 0], ["Cd", "2a", 0, 0, 0.3313], ["In", "2a", 0, 0, 0.6647], ["F", "4c", 0.1844, 0.1844, 0.8315], ["F", "4c", 0.2008, 0.2008, 0.1555], ["F", "4c", 0.2032, 0.2032, 0.5088]], "relaxed_in": "r²SCAN", "before_relaxation": {"source": "a calculated one from the Alexandria database", "space_group": "P4_2nm", "cell": {"a": 4.998, "c": 10.064}, "sites": [["Li", "2a", 0, 0, 0], ["Cd", "2a", 0, 0, 0.3303], ["In", "2a", 0, 0, 0.6628], ["F", "4c", 0.184, 0.184, 0.8295], ["F", "4c", 0.2013, 0.2013, 0.1555], ["F", "4c", 0.202, 0.202, 0.5078]]}}, "values": {"formation_energy_eV_per_atom": -2.77, "energy_above_hull_meV_per_atom": 30, "cohesive_energy_eV_per_atom": 3.92, "band_gap_eV": 4.7, "gap_is_direct": false, "least_direct_gap_eV": 5.0, "density_g_per_cm3": 4.85, "volume_Å3_per_atom": 13.24, "magnetic_order": "none", "dimensions_of_bonding": 3, "is_polar": true, "nearest_neighbours_Å": {"Li–F": 2.07, "In–F": 2.08, "Cd–F": 2.19}, "neighbours": {"Li": "6 F (4 at 2.07 and 2 at 2.10 Å) [LiF₆ octahedron, angles 75 to 100°]", "Cd": "6 F (2 at 2.19, 2 at 2.23 and 2 at 2.25 Å) [CdF₆ octahedron, angles 78 to 102°]", "In": "6 F (2 at 2.08 and 4 at 2.09 Å) [InF₆ octahedron, angles 76 to 99°]", "F1": "1 In at 2.09 Å, 1 Li at 2.10 Å and 1 Cd at 2.19 Å", "F2": "1 Li at 2.07 Å, 1 In at 2.08 Å and 1 Cd at 2.23 Å", "F3": "1 Li at 2.07 Å, 1 In at 2.09 Å and 1 Cd at 2.25 Å"}, "shortest_distances_of_other_pairs_Å": {"Li–Cd": 3.27, "Cd–In": 3.29, "Li–In": 3.31}, "lowest_mixture_of_other_formulas": [{"formula": "LiInF4", "space_group": "I4_1/a", "share_of_atoms": 0.667, "formation_energy_eV_per_atom": -2.953, "structure_is_from": "our own calculations"}, {"formula": "CdF2", "space_group": "Fm-3m", "share_of_atoms": 0.333, "formation_energy_eV_per_atom": -2.495, "structure_is_from": "the Materials Project"}], "energy_above_that_mixture_meV_per_atom": 30}, "notes_on_the_results": {"notes": ["Through its 6 F, Li shares edges with 1 Cd and 1 In, and corners with 4 Cd and 4 In. Through its 6 F, Cd shares edges with 1 Li and 1 In, and corners with 4 Li and 4 In. Through its 6 F, In shares edges with 1 Li and 1 Cd, and corners with 4 Li and 4 Cd.", "No moments survive from a start with parallel spins.", "The band gap is indirect, from R to Γ. The least direct gap lies at Γ."]}, "run_times": {"relaxation_and_ground_state": ["The learned potential PET-MAD, first guess at the structure, which DFT may not use (18 atoms): 16 s on 4 vCPUs (AMD EPYC).", "r²SCAN single point, 2 runs (18 atoms): 30 s (75 k-points, spin-polarised) and 38 s (192 k-points) on 4 vCPUs (Intel Xeon).", "r²SCAN relaxation (18 atoms, 75 k-points, 5 steps): 33 s on 4 vCPUs (Intel Xeon).", "r²SCAN single point with band energies (18 atoms, 75 k-points, bands at 46 k-points): 6 s on 16 vCPUs (AMD EPYC).", "r²SCAN single point with band energies, 5 runs (18 atoms, 75 k-points): from 19 s (bands at 15 k-points) to 32 s (bands at 22 k-points) on 4 vCPUs (Intel Xeon), summing to 2.3 min.", "Together these used 18 vCPU-minutes."]}}